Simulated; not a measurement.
{"formula": "Cs2MgNp2S6", "space_group": "C2/m", "property": "magnetic ordering temperature, exchange couplings and magnons", "method": {"name": "r²SCAN linear response, with a classical Monte Carlo", "program": "The DFT code and UppASD 6.0.2", "known_error": "Our tests had too few crystals with such spins to give its error."}, "notes": ["These values belong to the calculated collinear order, which may well not be the real one, and another order would have others.", "The spins are turned slightly, with all the electrons free to relax, and the energy is mapped on E = −Σ J e·e over pairs of unit vectors, so a positive J favours parallel spins.", "The response is on a k-mesh of 36 points, with 232 empty bands and a smearing of 0.05 eV.", "The Curie–Weiss temperature is much rougher than an ordering temperature, and can have the wrong sign where couplings compete.", "With the same couplings, quantum spins S would have mean-field and Curie–Weiss temperatures (S + 1)/S times as large as these classical ones.", "The remaining notes are on the crystal's structure and ground state.", "A partly filled 5f shell has several states in r²SCAN, and a calculation can end in one that is up to 0.1 eV per atom above the lowest, with another gap and another ranking of the magnetic orders.", "The ground state's moments on neptunium are the spins alone, without the orbital moments that spin–orbit coupling brings. The real moments on neptunium, and their order, may be quite different, or they may vanish.", "r²SCAN puts the filled 5f levels of neptunium too high and the empty ones too low, so the real gap may be much wider than r²SCAN's.", "r²SCAN+rVV10 can choose the wrong magnetic order, or give one to a crystal that really has none."], "caution": "Some of these results are doubtful; see the notes after them.", "structure": {"cell": {"a": 6.862, "b": 11.864, "c": 8.456, "beta": 105.34}, "sites": [["Cs", "4g", 0, 0.1647, 0], ["Mg", "2c", 0, 0, 0.5], ["Np", "4h", 0, 0.3336, 0.5], ["S", "4i", 0.272, 0, 0.3253], ["S", "8j", 0.2237, 0.1663, 0.6763]], "relaxed_in": "r²SCAN+rVV10", "starting_structure": "a calculated one from the Alexandria database"}, "values": {"neel_temperature_K": null}, "ground_state": {"method": "r²SCAN+rVV10", "program": "dft", "energy_above_hull_meV_per_atom": 0, "magnetic_order": "antiferromagnetic"}, "notes_on_the_results": {"notes": ["Because of the f moments of Np, none of the figures below is given as a value.", "In this calculation it is an insulator. Its spins are Np 2.99 μB, with what they induce around them. Spin–orbit coupling is left out, and the functional describes the f moments of Np badly, so what follows may be far from the truth.", "The chief couplings in meV, each with the first atom's number of such neighbours and how their spins lie: Np–Np +3.97 (3 at 3.96 Å, 33% opposed), +0.06 (6 at 6.86 Å, 67% opposed), −0.13 (1 at 7.92 Å, opposed), −0.05 (2 at 7.92 Å, opposed).", "All of one atom's couplings add up to: Np +4.06 meV. In such a sum each counts as positive where it favours this order. The model fades them out between 7 and 14 Å, and each sum is of the faded ones, though the chief couplings are given whole. Pairs that the crystal's symmetry relates have different couplings in this order, which no Heisenberg model on a rigid lattice would give. The couplings are therefore averaged, and then add up to: Np +4.28 meV. In the model, parallel spins lie 3.9 meV per spin below this order, with the structure held.", "Cooled in UppASD, the model ends in another collinear order, 3.9 meV per spin below this order. That gain is 64.6% of the cooled state's energy. In that state the Np–Np pairs at 3.96 Å that are opposed in this order have a mean cosine of +1.00, and the Np–Np pairs at 6.86 Å that are opposed in this order have a mean cosine of +1.00. That is for the averaged couplings. With those that were calculated, a small turn lowers this order's energy markedly, so a canted state or another order may lie lower.", "In a classical Monte Carlo (UppASD) the cooled state orders at 18 K, against 47 K in mean field. That state isn't the collinear order that was calculated. Couplings from small turns may not hold so far from the calculated order, so they suggest only that turning some spins would lower it. In one direction its order has next to no stiffness, since its layers or chains are hardly coupled or since couplings cancel, and a lone layer or chain of such spins never quite orders. So the Monte Carlo's figure is only an estimate: the temperature at which the order spreads across the finite sample that was simulated, or across one of its layers. Whether and where the real crystal orders would depend on its anisotropy and on quantum fluctuations, which are left out. The Curie–Weiss temperature is +47 K for these classical spins.", "In our tests this response put near neighbours' couplings up to about 4 meV too far in favour of the order that it started from. With couplings as weak as these, that can decide whether the order is stable, and raise its temperature and its magnons' energies and speeds."]}, "run_times": {"this_property": ["r²SCAN single point (22 atoms, 24 k-points, spin-polarised, light settings): 2.6 min on 16 vCPUs (Intel Xeon).", "r²SCAN single point with exchange couplings (22 atoms, 36 k-points, spin-polarised): 5.5 min on 32 vCPUs (AMD EPYC).", "UppASD, classical Heisenberg Monte Carlo temperature scan with the model's ground state (4 spins and 132 couplings per cell, supercells of some thousands of spins): 32 s on 16 vCPUs (Intel Xeon).", "Together these used 3.8 vCPU-hours."]}}